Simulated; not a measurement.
{"formula": "LiSrB9O15", "space_group": "R3c", "property": "elastic stiffness", "method": {"name": "r²SCAN, from the stresses under strains of about 1% with the atoms relaxed, at 0 K", "program": "dft", "known_error": "In our tests of r²SCAN on semiconductors and insulators without moments, the bulk modulus was typically 6% from the measured one (167 crystals), and the shear modulus 4%, mostly too high (57)."}, "notes": ["The constants are the independent ones, in Voigt's notation, with x along a and y in the plane of a and b.", "The first three moduli are a polycrystal's, as Hill's means of Reuss's and Voigt's bounds, and they give the sound speeds and the Debye temperature. The hydrostatic bulk modulus is a single crystal's, in the limit of zero pressure. The minimum conductivity is Cahill's estimate of what vibrations alone would carry in the same solid fully disordered, at high temperature, and isn't the crystal's.", "An elastically stable crystal can still have unstable vibrations.", "The remaining notes are on the crystal's structure and ground state.", "The gap in r²SCAN is typically 20 to 30% too narrow, by our tests."], "caution": "Some of these results are doubtful; see the notes after them.", "structure": {"cell": {"a": 10.623, "c": 17.6}, "sites": [["Li", "6a", 0, 0, 0.0001], ["Sr", "6a", 0, 0, 0.231], ["B", "18b", 0.062, 0.2685, 0.3957], ["B", "18b", 0.1072, 0.3357, 0.7892], ["B", "18b", 0.1251, 0.3954, 0.1828], ["O", "18b", 0.0005, 0.1722, 0.4565], ["O", "18b", 0.0113, 0.2587, 0.1767], ["O", "18b", 0.0845, 0.4054, 0.4033], ["O", "18b", 0.0993, 0.2255, 0.3314], ["O", "18b", 0.2114, 0.4435, 0.2448]], "relaxed_in": "r²SCAN", "starting_structure": "a measured one from the Crystallography Open Database"}, "values": {"bulk_modulus_GPa": 43.0, "shear_modulus_GPa": 21.3, "young_modulus_GPa": 54.7, "poisson_ratio": 0.29, "elastically_stable": true, "elastic_constants_GPa": {"C11": 64.3, "C12": 21.2, "C13": 33.0, "C33": 98.1, "C44": 28.0, "C14": 13.8}, "density_g_per_cm3": 2.5, "hydrostatic_bulk_modulus_GPa": 41.4, "bulk_modulus_bounds_GPa": [41.4, 44.6], "shear_modulus_bounds_GPa": [17.7, 24.8], "universal_anisotropy_index": 2.1, "bulk_over_shear_modulus": 2.02, "young_moduli_along_x_y_z_GPa": [40.2, 40.2, 72.6], "linear_compressibilities_along_x_y_z_per_TPa": [10.5, 10.5, 3.14], "longitudinal_sound_speed_km_per_s": 5.34, "transverse_sound_speed_km_per_s": 2.91, "mean_sound_speed_km_per_s": 3.25, "debye_temperature_K": 435, "minimum_lattice_thermal_conductivity_W_per_m_K": 1.3}, "ground_state": {"method": "r²SCAN", "program": "dft", "energy_above_hull_meV_per_atom": 1, "magnetic_order": "none"}, "notes_on_the_results": {"notes": ["The crystal is so anisotropic that its polycrystal's shear modulus, and what follows from that, is only a rough guide."]}, "run_times": {"this_property": ["r²SCAN relaxation in a fixed cell for the elastic constants, 5 runs (52 atoms, 50 k-points): from 29 s (4 steps) to 94 s (6 steps) on 16 vCPUs (AMD EPYC), summing to 6.4 min."]}}